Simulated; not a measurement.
{"series": "Loss of Br from LaBrₙ as a radical, in the gas", "what_changes": "the number of ligands, n", "about": "These values are gathered from the members' own records, and the series may have further members that aren't given here. A pair of members is compared in the methods that have both. The methods disagree on it if two put it in opposite orders, each by more than any stated margin, and it's otherwise too close to tell if one is within that margin. Signs are counted likewise. A percentage is null where the mean size is within the margin. Agreement between methods doesn't show that they're right.", "quantities": [{"quantity": "the reaction's enthalpy at 298 K, in kJ/mol", "methods_and_checks": ["Single points, in Gaussian bases, on PBE0-D3(BJ) structures, with shared vibrational and spin–orbit terms. CCSD(T) is in a triple-zeta basis, with MP2's correction to quadruple zeta. A member may never have been made. The check that follows covers only the members that are marked as within it. On 30 measured transition metals' bond enthalpies (nearly all to F, Cl or methyl, and none of them to Zr or Hf), ωB97M-V is off by a mean of 18 kJ/mol (4.8%), and passes the marks that were set beforehand."], "members": [{"member": "LaBr3", "ωB97M-V": 454.1, "PBE0-D3(BJ)": 449.8, "r²SCAN-D4": 454.2, "ωB97M(2)": 453.5, "CCSD(T)": 449.2}, {"member": "LaBr2", "note": "In ωB97M-V, LaBr is a mixture of spins (⟨S²⟩ is 0.40, against 0.00 for a pure singlet), and its energy isn't corrected for that. The methods disagree on the spin of LaBr: the triplet is lower in PBE0-D3(BJ) and r²SCAN-D4. Every value is for the singlet.", "ωB97M-V": 435.0, "PBE0-D3(BJ)": 445.7, "r²SCAN-D4": 449.4, "ωB97M(2)": 442.4, "CCSD(T)": 427.5}, {"member": "LaBr", "note": "In ωB97M-V, LaBr is a mixture of spins (⟨S²⟩ is 0.40, against 0.00 for a pure singlet), and its energy isn't corrected for that. The methods disagree on the spin of LaBr: the triplet is lower in PBE0-D3(BJ) and r²SCAN-D4. Every value is for the singlet. In ωB97M-V, La is a mixture of spins (⟨S²⟩ is 0.86, against 0.75 for a pure doublet), and its energy isn't corrected for that. La has a degenerate ground state, whose spin–orbit lowering (about 10 kJ/mol to first order) is treated only roughly, and may be missed in part or wholly. Every method shares that error. The methods disagree on the spin of La: the quartet is lower in r²SCAN-D4. Every value is for the doublet.", "ωB97M-V": 429.1, "PBE0-D3(BJ)": 437.9, "r²SCAN-D4": 444.5, "ωB97M(2)": 432.2, "CCSD(T)": 426.7}], "agreement": {"margin": 4.0, "all methods": {"on_each_member's_sign": {"agree": 3, "disagree": 0}, "on_each_pair's_order": {"agree": 2, "disagree": 0, "too_close_to_tell": 1}}, "PBE0-D3(BJ) against ωB97M-V": {"on_each_member's_sign": {"agree": 3, "disagree": 0}, "on_each_pair's_order": {"agree": 3, "disagree": 0}, "mean_difference": 5.07, "mean_absolute_difference_as_percent_of_the_mean_size": 1.8, "mean_absolute_difference_in_changes_between_members_as_percent_of_their_mean_size": 60.0}, "r²SCAN-D4 against ωB97M-V": {"on_each_member's_sign": {"agree": 3, "disagree": 0}, "on_each_pair's_order": {"agree": 3, "disagree": 0}, "mean_difference": 9.97, "mean_absolute_difference_as_percent_of_the_mean_size": 2.3, "mean_absolute_difference_in_changes_between_members_as_percent_of_their_mean_size": 61.2}, "ωB97M(2) against ωB97M-V": {"on_each_member's_sign": {"agree": 3, "disagree": 0}, "on_each_pair's_order": {"agree": 3, "disagree": 0}, "mean_difference": 3.3, "mean_absolute_difference_as_percent_of_the_mean_size": 0.8, "mean_absolute_difference_in_changes_between_members_as_percent_of_their_mean_size": 32.0}, "CCSD(T) against ωB97M-V": {"on_each_member's_sign": {"agree": 3, "disagree": 0}, "on_each_pair's_order": {"agree": 2, "disagree": 0, "too_close_to_tell": 1}, "mean_difference": -4.93, "mean_absolute_difference_as_percent_of_the_mean_size": 1.1, "mean_absolute_difference_in_changes_between_members_as_percent_of_their_mean_size": 20.4}}}, {"quantity": "the length of the bond that breaks, in Å", "methods_and_checks": ["Relaxed in PBE0-D3(BJ), in the DFT code. On 33 measured gas-phase bond lengths, PBE0-D3(BJ) is off by a mean of 0.009 Å (0.5%), and passes the marks that were set beforehand."], "members": [{"member": "LaBr3", "PBE0-D3(BJ)": 2.726}, {"member": "LaBr2", "PBE0-D3(BJ)": 2.7}, {"member": "LaBr", "PBE0-D3(BJ)": 2.67}]}]}